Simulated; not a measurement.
{"fragment": "SiH2I2", "formula": "SiH2I2", "covered_by": "I*, 8 in the cell, or 5.9 a nm²", "face": "C54-TiSi₂(111)", "about": "Part of a network of reactions for the thermal atomic layer deposition of TiSi2 on itself. The slab was cut from the crystal at rev-vdW-DF2's lattice (a = 4.805, b = 8.267, c = 8.541 Å), and is 6.9 Å thick, with its lowest 42% of atoms held and Si outermost. In rev-vdW-DF2 it had the lowest surface energy of 26 endings of 9 low-index faces that aren't polar, each in its smallest cell, at chemical potentials midway between those of the film's equilibria with its two neighbouring solids. In rev-vdW-DF2's tests of this slab with Cl, CO and an adatom, a finer k-mesh than the energies' moved an energy of adsorption by up to 0.01 eV (1.1%), a wider cell (where the site was the same) by 0.006 eV (0.5%), and more held layers by 0.04 eV (3.5%), where the percentages are of those energies' mean size. The film is taken to be this form of the crystal, though it may grow in another, or be amorphous.", "method": "Plane-wave PAW DFT in our DFT code. rev-vdW-DF2 made the structures and vibrations, from starts that learned potentials proposed, and r²SCAN+rVV10, optB88-vdW and RPBE are single points on those structures. optB88-vdW is close kin to rev-vdW-DF2, so their agreement shows little. RPBE has no dispersion, so it binds large fragments too weakly, to the slab and to each other. A star marks what is adsorbed. Energies are electronic, with no zero-point energy unless they say so. PET-MAD ran with D3 dispersion. The slab is Ti24Si48, with its lowest 30 atoms held, in a cell of 1.36 nm² by 27.5 Å, with a dipole correction. Its k-mesh is 2×2 shifted for structures and 3×3 for energies, which are extrapolated from a Gaussian smearing of 0.2 eV. Each energy had a search for lower electronic states. rev-vdW-DF2's also tested for a magnet, and the other methods have spin only where it found one. In a bond or a structure the slab's atoms are marked (s) and the layer's (l), and z is from the slab's highest atom under the layer alone. Atoms count as bonded within 1.22 times the sum of their covalent radii plus 0.1 Å, and hollows of different stacking aren't told apart. Wavenumbers are with the slab held still, so by the reduced mass the stretch of a bond to one of its atoms is too low, by up to about half where that atom is much the lighter. The layer is held still too, so the stretch of a heavy atom's bond to one of its light atoms can be several times too low. The layer's copies are spectators, and whatever the equation names is added to them. Every structure has that same count, which stay whole on the slab but are arranged anew, and its energy is taken against the layer alone, as its own search arranged it, which needn't be the lowest way. What is added can squeeze the spectators into the rest of a small cell, which can cost more than on a wide face at this coverage. Only a metal atom that is added, bare or in a complex, may bond to spectators, and not if one of its ligands is their like. Any other bond to one counts as another species, and so as another step. Whether such a layer would form, or last at a process's temperature, isn't tested here.", "the_layer_alone_in_rev-vdW-DF2": {"copies_by_their_bonds": {"I to 1 Si and 1 Ti": 6, "I to 1 Si": 2}}, "known_errors": ["Against 9 binding energies of H, O and small molecules on Ru, Rh and Ir, derived from measurements, the mean absolute error was 0.33 eV (29% of the mean size) in rev-vdW-DF2, 0.49 (43%) in r²SCAN+rVV10, 0.33 (29%) in optB88-vdW and 0.29 (25%) in RPBE. In rev-vdW-DF2, all of them were too strong. RPBE's error is mostly that of NH₃ and two alkanes, which it binds too weakly or not at all. In rev-vdW-DF2, 7 differences between them of over 0.2 eV (0.61 on average) were 25% off, and 100% had the right sign. So rev-vdW-DF2 missed our pass mark (0.2 eV and 25%, with differences under 50% off and 85% right in sign). Trends between faces are barely tested. No measured case had a halogen, a precursor or a large ligand, or was on Mo or a compound.", "That check is of clean faces. Among spectators only two values were checked, water's binding among O on Ru and CO's barrier to burning among O on Rh (with 0.44 of a layer, against the measured 0.5), and the mean absolute error was 0.18 eV (20% of the mean size) in rev-vdW-DF2, 0.33 (37%) in r²SCAN+rVV10, 0.18 (21%) in optB88-vdW and 0.27 (30%) in RPBE. These are too few for a pass.", "A lower arrangement may exist. A fragment that is no step's reactant has seldom had such a start.", "Of 161 random states and tops on covered faces, a search twice as long from another seed found one lower by over 0.1 eV for 29 (18%), by 1.12 eV at most, and only a higher one for 25. It found one for 1 of the 2 that had none.", "In 14 random cases with no spin in the narrower cells, VASP's r²SCAN+rVV10 gave the saddles' heights over their two ends within 0.008 eV of this program's on average (1.0% of their mean size), and 0.04 eV at worst."], "search": "The learned potential PET-MAD relaxed 112 starts, and then 64 changes to the lowest. The starts brought the free molecule down onto the layer or into a hole in it, or took its poses from the clean face, so a lower form may lie behind a barrier. Some were set aside, as a spectator rose out of contact with the slab (4 starts); two spectators came within bonding distance (2 starts); one of the slab's atoms left its site (1 start). Another learned potential relaxed the lowest again. DFT relaxed 5 of the proposed structures.", "reaction": "SiH2I2(g) → SiH2I2*", "its_energy_eV": {"covered": {"rev-vdW-DF2": -0.52, "r²SCAN+rVV10": -0.5, "optB88-vdW": -0.66, "RPBE": 0.49, "range": "1.15 eV, 212% of their mean size (0.16 eV without RPBE)", "signs": "differ, but only by RPBE's"}, "clean": {"rev-vdW-DF2": -0.52, "r²SCAN+rVV10": -0.5, "optB88-vdW": -0.58, "RPBE": 0.34}}, "rise_from_the_clean_face_eV": {"rev-vdW-DF2": 0.01, "r²SCAN+rVV10": 0.0, "optB88-vdW": -0.08, "RPBE": 0.15, "range": "0.23 eV, of values near zero (0.09 eV without RPBE)", "signs": "differ, but only by RPBE's"}, "in_rev-vdW-DF2": {"bonded": "it lies clear of the slab", "bonded_on_the_clean_face": "I to 1 Ti", "bonds_to_the_slab_Å": "none, and the nearest contact is 3.74 Å", "own_bonds_Å": {"I1–Si2": 2.46, "Si2–H3": 1.49, "Si2–H4": 1.49, "Si2–I5": 2.46}, "bader_charge_e": 0.02, "bader_charges_e": {"I1": -0.51, "Si2": 2.26, "H3": -0.62, "H4": -0.62, "I5": -0.49}, "work_function_eV": {"the_layer_alone": 4.99, "with_it": 4.84}, "wavenumbers_cm-1": "14 21 24 25 29 66 83 307 369 473 628 745 893 2170 2196", "to_the_nearest_spectators_Å": ["H4–I(l) 3.41", "I5–I(l) 4.02", "Si2–I(l) 4.02"], "structure_Å": "I1 0.00 0.00 4.87; Si2 -2.38 0.59 4.76; H3 -2.77 1.17 6.07; H4 -3.16 -0.63 4.43; I5 -2.82 2.30 3.05; I(l) -5.69 -1.72 2.42; I(l) -3.72 5.93 1.58; I(l) -1.91 -1.56 1.39"}, "notes": ["SiH2I2* is bound differently on the clean face (I to 1 Ti), so the two faces' values are of unlike states."], "doubts": ["Some of these results are doubtful; see the notes after them."], "notes_on_the_results": {"doubts": ["SiH2I2* on the clean face has a pose 0.46 eV lower in rev-vdW-DF2 that counts as broken, though its Si–H distance is only 2.06 Å, so its energy depends on where a bond is taken to end.", "In rev-vdW-DF2 2 of 5 starts of SiH2I2* on the clean face didn't stay as they were. The lowest of those became SiHI2* + H*, 0.46 eV below the given state, which may be short-lived.", "On PET-MAD 17 of 112 starts of SiH2I2* on the clean face broke up, so it may split as it lands. Its state is only the lowest that stayed whole."]}, "run_times": ["a search for a fragment's layers with the learned potential PET-MAD (90 atoms): 1,979 s on 16 vCPUs (AMD EPYC).", "anneals by molecular dynamics, and relaxations with a learned potential, and not DFT (80 atoms): 102 s on one shared H100.", "relaxations with a learned potential, and not DFT, 2 runs (80 to 85 atoms): 1 s each on one shared H100.", "rev-vdW-DF2 relaxation of a slab in our DFT code, 10 runs (80 to 85 atoms): 59 to 106 s each on 16 vCPUs (AMD EPYC, Intel Xeon).", "rev-vdW-DF2 single point on a slab in our DFT code, with a search for lower electronic states, 4 runs (80 to 85 atoms): 53 to 388 s each on 16 vCPUs (AMD EPYC, Intel Xeon).", "a search for a fragment's poses with the learned potential PET-MAD (77 atoms): 744 s on 16 vCPUs (AMD EPYC).", "a search for a fragment's poses among spectators with the learned potential PET-MAD (85 atoms): 589 s on 16 vCPUs (AMD EPYC).", "r²SCAN+rVV10 single point on a slab in our DFT code, with a search for lower electronic states, 2 runs (80 to 85 atoms): 117 to 179 s each on 16 vCPUs (AMD EPYC).", "optB88-vdW single point on a slab in our DFT code, with a search for lower electronic states, 2 runs (80 to 85 atoms): 56 to 125 s each on 16 vCPUs (AMD EPYC, Intel Xeon).", "RPBE single point on a slab in our DFT code, with a search for lower electronic states, 2 runs (80 to 85 atoms): 45 to 54 s each on 16 vCPUs (AMD EPYC).", "rev-vdW-DF2 force constants of an adsorbate by finite differences in our DFT code (85 atoms): 411 s on 16 vCPUs (AMD EPYC)."]}